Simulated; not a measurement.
{"formula": "ZrVCu", "space_group": "Amm2", "property": "orbital make-up of the electronic states", "method": {"name": "r²SCAN, with Löwdin's projections of the states", "program": "our DFT code", "known_error": "In our tests on 61 crystals, our DFT code and VASP agreed within 0.05 eV on a centre and 1 point on a share nine times in ten, but another choice of orbitals often changes a share by 10 to 60% of itself, and typically moves a centre by 0.1 eV, or by 0.3 for an early metal's d and 0.7 for a metal's p."}, "notes": ["Our DFT code projects the states on free atoms' orbitals, made orthogonal by Löwdin's method, and our own script averages over energy, so counts and shares are approximate.", "A shell's centre is the mean energy of the middle 80% of its filled states, over all its element's atoms, and its marks are the means around their 10% and 90% points. Its count includes its share of the bonds, so a formally empty shell has one too.", "Energies are from the Fermi level, and states are counted down to −12 eV, or −17 for Zr 4d and V 3d. A shell may have gaps between its marks, so its centre is a mean and needn't be a level. Weight in a distant band can pull a mark far out, and the centre too.", "Densities of states are of both spins, and are converged to about 5%, except beside narrow peaks and in dips. Those at the Fermi level are averaged over about 0.1 eV, so beside a steep edge they take in its tail.", "The rest of the states lies in shells that aren't named, such as most elements' outer s, or in no orbital, as between the atoms. Most metals' empty p shells aren't projected on, so their neighbours' counts and shares take in part of that weight.", "The remaining notes are on the crystal's structure and ground state.", "r²SCAN can give a metal moments that are too large, or that the real one lacks, and can choose the wrong order.", "r²SCAN's large moments on V made several metals' volumes over 5% too large in our tests."], "caution": "The crystal's structure or ground state is in some doubt; see the notes after the results.", "structure": {"cell": {"a": 8.35, "b": 5.104, "c": 9.044}, "sites": [["Zr", "4c", 0.1935, 0, 0], ["Zr", "4c", 0.3147, 0, 0.3336], ["V", "2a", 0, 0, 0.4828], ["V", "2b", 0.5, 0, 0.8186], ["V", "4d", 0, 0.2432, 0.2443], ["Cu", "4c", 0.2533, 0, 0.6584], ["Cu", "4e", 0.5, 0.2456, 0.0724]], "relaxed_in": "r²SCAN", "starting_structure": "a calculated one from the Alexandria database"}, "values": {"filled_shells": {"Zr 4d": {"electrons_per_atom": 3.2, "centre_eV": -1.68, "lower_mark_eV": -4.1, "upper_mark_eV": -0.3}, "V 3d": {"electrons_per_atom": 4.0, "centre_eV": -1.37, "lower_mark_eV": -3.3, "upper_mark_eV": -0.4}, "Cu 3d": {"electrons_per_atom": 9.6, "centre_eV": -3.46, "lower_mark_eV": -4.2, "upper_mark_eV": -2.4}}, "states_at_the_fermi_level_per_eV_per_atom": 0.93, "mean_states_per_eV_per_atom_in_ranges_from_the_fermi_level": {"−1.5 to 0 eV": 1.14, "−0.3 to 0 eV": 0.92, "0 to 0.3 eV": 0.97, "0 to 1.5 eV": 0.88}, "shares_at_the_fermi_level_percent": {"Zr 4d": 41, "V 3d": 36, "Cu 3d": 6, "the rest": 16}, "states_at_the_fermi_level_per_eV_per_atom_of_its_element": {"Zr 4d": 1.15, "V 3d": 1.02, "Cu 3d": 0.17}}, "ground_state": {"method": "r²SCAN", "program": "our DFT code", "energy_above_hull_meV_per_atom": 53, "magnetic_order": "ferrimagnetic", "kind_of_order_is_decided_in_this_method": false}, "notes_on_the_results": {"notes": ["Within 1.5 eV of the Fermi level the density of states, per eV and atom and averaged over about 0.1 eV, is highest (1.52) at −0.95 eV. It stays above half of that from −2.08 to +0.97 eV, which reaches beyond those 1.5 eV. Within 1.5 eV of the Fermi level it is lowest (0.71) at +1.10 eV.", "The remaining notes are on the crystal's structure and ground state.", "The magnetic order is undecided, since the lowest states are too close to rank with confidence."]}, "run_times": {"this_property": ["Our DFT code, r²SCAN single point with density of states (12 atoms, 320 k-points, 1,800-point k-mesh for the density of states, spin-polarised): 2.8 min on 16 vCPUs (AMD EPYC)."]}}